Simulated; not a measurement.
{"formula": "SrZn2Sb2", "space_group": "P-3m1", "property": "point defect", "of": {"defect": "Sb on Zn's site"}, "method": {"name": "r²SCAN+rVV10 supercell at one k-point, searched from several starting structures in PBEsol, corrected for its size, and set against HSE06's band edges", "program": "VASP 6.6.1, with our DFT code for the band edges and the permittivity, and pydefect 0.10.1 for the correction", "known_error": "This sort of defect wasn't checked systematically, but donors' levels deeper than 0.1 eV were 0.4 eV from measured ones on average, and anion vacancies' 0.6 eV; formation energies were 0.5 eV off for Schottky and Frenkel pairs, nearly all in halides, and a like calculation of neutral oxygen vacancies was 0.8 eV off; those tests had no host whose gap r²SCAN closes."}, "notes": ["Charges from +3 to +1 were calculated, in a supercell of 50 atoms whose images lie 10.9 Å apart. There, at one mean-value k-point, away from Γ, VASP relaxed ten defect structures with PBEsol, and then, with r²SCAN+rVV10, the best at each charge that the defect held. A relaxation stops, often at its first step in the second functional, once it is predicted to gain under 4 meV more in the first or 8 meV in the second, and that gain is counted. One that runs out of steps may have up to 50 meV left. The size correction (after Kumagai and Oba) uses a static permittivity of 18 to 21 by axis, from our DFT code's perturbation theory with r²SCAN. That functional gives this crystal next to no gap, so the permittivity is a rough one, from a coarse k-mesh that avoids the points of high symmetry."], "caution": "Some of these results are doubtful; see the notes after them.", "values": {"host_band_gap_eV": 0.38, "stable_charges": [1, 0], "further_charges_may_be_stable": true, "transition_levels": [{"charges": "+1/0", "above_valence_band_eV": null, "below_conduction_band_eV": null}], "formation_energy_with_fermi_level_at_valence_band_top_eV": {"+1": 1.48, "0": null}, "formation_energy_with_fermi_level_in_mid_gap_eV": 1.66, "growth_for_these_energies": {"favours_the_defect": "most", "chemical_potentials_from_elements_at_0_K_eV": {"Sb": 0.0, "Zn": -0.2}, "in_equilibrium_with": ["elemental Sb", "solid SrZnSb₂ from the Materials Project"]}, "opposite_growth": {"chemical_potentials_from_elements_at_0_K_eV": {"Sb": -0.33, "Zn": -0.06}, "in_equilibrium_with": ["solid Sr₄Zn₅₁ from the Materials Project", "solid Sr₂ZnSb₂ (structure by analogy)"], "adds_to_formation_energy_eV": 0.46}}, "structure": {"cell": {"a": 4.486, "c": 7.684}, "sites": [["Sr", "1a", 0, 0, 0], ["Zn", "2d", "1/3", "2/3", 0.3669], ["Sb", "2d", "1/3", "2/3", 0.729]], "relaxed_in": "r²SCAN+rVV10", "starting_structure": "a measured one from the Crystallography Open Database"}, "ground_state": {"method": "r²SCAN+rVV10", "program": "our DFT code", "energy_above_hull_meV_per_atom": 0, "magnetic_order": "none"}, "notes_on_the_results": {"notes": ["Aligned by the mean electrostatic potential, HSE06's valence-band top lies 0.15 eV below r²SCAN+rVV10's, and its conduction-band bottom 0.25 eV above r²SCAN+rVV10's, whose bands overlap by 0.02 eV with the supercell's settings. Since its bands meet or nearly do, r²SCAN+rVV10's edges needn't be the same states as HSE06's, so whatever rests on them is rough. Spin–orbit coupling is left out, and may narrow that gap by up to a few tenths of an eV. Unless it is said below, a deep level stays put while those edges move, so its depth changes by that edge's shift.", "The level (+1/0) isn't settled: at a charge of 0, not every starting structure settled in the search for a distortion that traps its electron. It isn't known whether the defect can turn negative.", "At a charge of +1, it has 4 Sb at 2.90 Å and 3 Zn at 3.37 to 3.43 Å, where Zn had 4 Sb at 2.69 to 2.78 Å and 3 Zn at 3.30 Å.", "These further numbers aren't settled. With a calculated band mass of 0.13 free-electron masses, a hydrogen-like model would bind the electron at a charge of 0 by under 0.01 eV.", "These numbers aren't settled, and are only for information. With the Fermi level at the valence-band top, the formation energy came out at 1.85 eV or less at a charge of 0. A bound isn't a run's energy, but that of the next charge with a weakly bound carrier added.", "With so narrow a gap in r²SCAN the bands are far from parabolic, so the band mass is rough, and so is a shallow level's depth. Only the nearest neighbours are listed, so longer bonds may be left out.", "The remaining notes are on the crystal's structure and ground state.", "Learned potentials relaxed some other structures of this formula and put them higher, and DFT didn't calculate them, so one may still be lower.", "The ground state's bands, in r²SCAN+rVV10, touch or overlap only slightly, and that functional can close a real gap."]}, "run_times": {"this_property": ["Our DFT code, r²SCAN single point, 2 runs (5 atoms): 6 s (75 k-points) and 9 s (847 k-points) on 4 vCPUs (AMD EPYC).", "Our DFT code, r²SCAN single point with band energies, 2 runs (5 atoms, 375 k-points): 7 s (bands at 9 k-points) and 15 s (bands at 203 k-points) on 4 vCPUs (AMD EPYC).", "Our DFT code, r²SCAN single point with band energies (5 atoms, 375 k-points, bands at 679 k-points): 8 s on 16 vCPUs (AMD EPYC).", "Our DFT code, HSE06 single point with band energies, 4 runs (5 atoms, 144 k-points): from 32 s (bands at 1 k-point) to 52 s (bands at 4 k-points) on 16 vCPUs (AMD EPYC), summing to 3.0 min.", "Our DFT code, r²SCAN single point with band energies (5 atoms, 196 k-points, bands at 4 k-points): 6 s on 4 vCPUs (AMD EPYC).", "Our DFT code, r²SCAN DFPT permittivity and Born charges with their ground state (5 atoms, 75 k-points): 2.4 min on 4 vCPUs (AMD EPYC).", "Our DFT code, r²SCAN DFPT Γ-point phonons with their ground state (5 atoms, 75 k-points): 4.7 min on 4 vCPUs (AMD EPYC).", "pydefect, finite-size charge corrections, 11 runs: 2 to 3 s each on 4 vCPUs (AMD EPYC), summing to 23 s.", "Its runs, timed or not, include those on the perfect crystal, and any on an element, but not those behind its hull of competing phases."]}}